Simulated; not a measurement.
{"formula": "CaY2Pd4Ga2", "space_group": "C2/m", "property": "electric field gradients and quadrupole couplings", "method": {"name": "r²SCAN", "program": "our DFT code", "known_error": "In our tests on 74 crystals, 83 quadrupole couplings of various elements lay typically 10% from the measured ones, and within 25% four times in five, though small ones can be far off."}, "notes": ["The gradients are for atoms at rest. Vzz is the tensor's principal value of largest size. A coupling is the size of eQVzz/h, for the isotope's tabulated quadrupole moment Q (Stone, IAEA, INDC(NDS)-0833, 2021). A site's number counts its element's sites in the structure's order."], "caution": "Some of these results are doubtful; see the notes after them.", "structure": {"cell": {"a": 10.189, "b": 4.282, "c": 8.547, "beta": 96.72}, "sites": [["Ca", "2a", 0, 0, 0], ["Y", "4i", 0.379, 0, 0.6173], ["Pd", "4i", 0.0917, 0, 0.6289], ["Pd", "4i", 0.2745, 0, 0.9083], ["Ga", "4i", 0.3168, 0, 0.2191]], "relaxed_in": "r²SCAN", "starting_structure": "a calculated one from the Open Quantum Materials Database"}, "values": {"sites": {"Ca": {"Vzz_1e21_V_per_m2": -2.84, "asymmetry": 0.48, "isotope": "43Ca", "quadrupole_coupling_size_MHz": 2.8, "highest_NQR_line_MHz": 0.587}, "Y": {"Vzz_1e21_V_per_m2": -4.96, "asymmetry": 0.75}, "Pd1": {"Vzz_1e21_V_per_m2": 15.1, "asymmetry": 0.7, "isotope": "105Pd", "quadrupole_coupling_size_MHz": 240, "highest_NQR_line_MHz": 66.8}, "Pd2": {"Vzz_1e21_V_per_m2": 10.8, "asymmetry": 0.14, "isotope": "105Pd", "quadrupole_coupling_size_MHz": 172, "highest_NQR_line_MHz": 51.3}, "Ga": {"Vzz_1e21_V_per_m2": 9.82, "asymmetry": 0.17, "Vzz_axis": "at 83° to its shortest bond (to Pd)", "isotope": "69Ga", "quadrupole_coupling_size_MHz": 40.6, "highest_NQR_line_MHz": 20.4}}}, "ground_state": {"method": "r²SCAN", "program": "our DFT code", "energy_above_hull_meV_per_atom": 57, "magnetic_order": "none"}, "notes_on_the_results": {"notes": ["By Löwdin's projections, Ga's p orbital along the axis of Vzz holds 0.79 electrons, and the two across it 0.88 each on average. These counts move charge from anions to cations, so they compare only between sites with like neighbours, and to about 0.03 electron. In our tests an imbalance of under 0.2 electron followed the gradient poorly.", "The gradient at Pd1 and Pd2 is what is left of large parts that cancel. In our repeats of gradients over 0.3 × 10²¹ V/m² that passed our other checks, our DFT code's and VASP's sizes differed by over a quarter at 3 of 36 sites of Pd and 12 of 55 of Pt.", "At Ca, Y, Pd1 and Pd2, a coarser mesh of k-points may change the gradient by up to a quarter, or by 0.04 × 10²¹ V/m² where it is small."]}, "run_times": {"this_property": ["Our DFT code, r²SCAN single point with electric field gradients, 2 runs (9 atoms): 41 s (2,240 k-points) and 46 s (1,080 k-points) on 16 vCPUs.", "Our DFT code, r²SCAN single point (9 atoms, 480 k-points): 15 s on 16 vCPUs (AMD EPYC).", "Together these used 27 vCPU-minutes."]}}